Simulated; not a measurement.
{"formula": "Tl5GaCl8", "space_group": "F-43m", "property": "effective masses", "method": {"name": "r²SCAN+rVV10 without spin–orbit coupling or phonons, as the bare bands' conductivity masses, averaged over each edge's carriers at 300 K", "program": "The DFT code and BoltzTraP2 26.3.1"}, "notes": ["The distance to the next band is the least at one k-point, among the states within 0.1 eV of the edge.", "Spin–orbit coupling on its heavy atoms can change the masses markedly.", "The remaining notes are on the crystal's structure and ground state.", "Without spin–orbit coupling, the gap in r²SCAN+rVV10 of a halide of Tl or Pb is typically about 10% too narrow.", "With spin–orbit coupling a gap in r²SCAN+rVV10 is usually too narrow, so it needn't be nearer the real one than the gap without."], "caution": "Some of these results are doubtful; see the notes after them.", "structure": {"cell": {"a": 12.463}, "sites": [["Tl", "4a", 0, 0, 0], ["Tl", "16e", 0.6226, 0.6226, 0.6226], ["Ga", "4c", 0.25, 0.25, 0.25], ["Cl", "16e", 0.3511, 0.3511, 0.3511], ["Cl", "16e", 0.8593, 0.8593, 0.8593]], "relaxed_in": "r²SCAN+rVV10", "starting_structure": "a calculated one from the Alexandria database"}, "values": {"electron_mass_mₑ": 2.1, "electron_density_of_states_mass_mₑ": 4.4, "effective_density_of_conduction_states_at_300_K_per_cm3": 2.3e+20, "conduction_bottom_at": "L", "distance_to_the_next_conduction_band_eV": 0.34, "hole_mass_mₑ": 3.4, "hole_density_of_states_mass_mₑ": 8.3, "effective_density_of_valence_states_at_300_K_per_cm3": 6e+20, "valence_top_at": "W", "distance_to_the_next_valence_band_eV": 0.16}, "ground_state": {"method": "r²SCAN+rVV10", "program": "dft", "energy_above_hull_meV_per_atom": 70, "magnetic_order": "none"}, "notes_on_the_results": {"on_the_method": {"known_error": "We have no test on bands as narrow as its holes', whose masses depend strongly on the functional, and whose real carriers often hop as small polarons."}}, "run_times": {"this_property": ["r²SCAN+rVV10 single point with band energies (14 atoms, 3×3×3 k-mesh, bands at 10 k-points): 12 s on 4 vCPUs (AMD EPYC).", "r²SCAN+rVV10 single point with band energies, 4 runs (14 atoms, 3×3×3 k-mesh): from 13 s (bands at 73 k-points) to 66 s (bands at 320 k-points) on 16 vCPUs (Intel Xeon), summing to 2.4 min.", "BoltzTraP2, band interpolation and Boltzmann transport (14 atoms, 7 bands, 174 irreducible k-points): 2 s on 4 vCPUs (AMD EPYC).", "Together these used 39 vCPU-minutes."]}}